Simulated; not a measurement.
{"formula": "MoBr3", "space_group": "Pmmn", "property": "relaxed structure and ground state", "method": {"name": "PBE0", "program": "dft", "in_general": "The crystal is relaxed with density functional theory in a plane-wave PAW code, using PBE0, a hybrid functional with a quarter of exact exchange, with spin. DFT starts from a learned potential's guess (PET-MAD or PET-OMat) where that lies near the starting structure, and from the starting structure too where the guess goes far. A few collinear magnetic orders are tried wherever a moment survives, and the relaxation keeps the starting symmetry unless such an order lowers it. All this is at 0 K, for perfectly ordered crystals, without zero-point energy, spin–orbit coupling, a Hubbard U or long-range dispersion forces. Here r²SCAN relaxes each crystal first and searches its magnetic orders. PBE0 then relaxes it again on a coarser k-mesh, and its energy is corrected to the usual mesh by the change that r²SCAN shows between the two. In HSE06, where we tested it, that leaves an error of about 2 meV per atom in an insulator, and up to 20 in a metal. Where both functionals give a crystal no moments and a gap of over 0.15 eV, and r²SCAN shows that the coarser mesh displaces its structure, that is corrected in the same way."}, "caution": "Some of these results are doubtful; see the notes after them.", "values": {"volume_Å3_per_atom": 37.46, "density_g_per_cm3": 3.72, "formation_energy_eV_per_atom": -0.85, "band_gap_eV": 3.72, "least_direct_gap_eV": 3.77, "magnetic_order": "antiferromagnetic", "net_spin_moment_μB_per_formula_unit": 0.0, "largest_atomic_spin_moment_μB": 2.07}, "structure": {"origin_choice": 2, "cell": {"a": 6.261, "b": 12.833, "c": 7.459}, "sites": [["Mo", "4f", 0, 0.25, 0.2459], ["Br", "2a", 0.25, 0.25, 0.9694], ["Br", "2b", 0.25, 0.75, 0.4776], ["Br", "4e", 0.25, 0.1108, 0.3841], ["Br", "4e", 0.25, 0.6108, 0.8924]], "relaxed_in": "PBE0", "starting_structure": "a measured one from the Crystallography Open Database", "before_relaxation": {"space_group": "Pmmn", "origin_choice": 2, "cell": {"a": 6.077, "b": 11.442, "c": 6.605}, "sites": [["Mo", "4f", 0.0135, 0.25, 0.2461], ["Br", "2a", 0.25, 0.25, 0.9273], ["Br", "2b", 0.25, 0.75, 0.4427], ["Br", "4e", 0.25, 0.0896, 0.4069], ["Br", "4e", 0.25, 0.5955, 0.9082]]}}, "measured": ["Measured at 298 K: a = 6.077 Å, b = 11.442 Å and c = 6.605 Å (Merlino et al., Chemistry of Materials, 2004; COD 4000455). The relaxed volume is 30.5% larger. In the measured cell, the relaxed fractional coordinates put every atom within 0.29 Å of its measured place."], "notes_on_the_results": {"notes": ["Relaxed MoBr₃: space group Pmmn, 16 atoms in the primitive cell, 37.46 Å³ per atom, 3.72 g/cm³", "Neighbours: Mo has 6 Br at 2.59 Å and 2 Mo at 3.13 Å [MoBr₆ octahedron]. Br1 has 2 Mo at 2.59 Å (74° apart). Br2 has 2 Mo at 2.59 Å (74° apart). Br3 has 2 Mo at 2.59 Å (74° apart). Br4 has 2 Mo at 2.59 Å (74° apart).", "The strongest bonds, judged by their lengths, form chains, and the shortest contact between those is Br–Br at 4.52 Å.", "DFT ends in this structure both from the starting structure and from a learned potential's guess. Those two relaxations were in r²SCAN, from whose result PBE0 went on.", "Formation energy: −0.850 eV per atom, from bcc Mo (space group Im-3m) and solid Br₂ (space group Cmce).", "Magnetism: antiferromagnetic, with no net moment. Spins are opposed in all of the Mo–Mo pairs at 3.13 Å. The spins form alternating (110) layers, 2.8 Å apart. The moments within atomic spheres, whose radii are about 0.4 of each atom's shortest bond and so grow with it, are Mo ±2.07 μB. r²SCAN searched the magnetic orders from 24 collinear starts, and its best with opposed spins was then relaxed in PBE0, as were parallel spins. In PBE0 it lies 188 meV per Mo below them. Their moments differ in size, with 1.46 μB on an atom of Mo for parallel spins and 2.07 for opposed, so they may differ in their spin state too. So that difference isn't given as the energy between orders.", "r²SCAN had relaxed the crystal to 31.34 Å³ per atom.", "Band gap (PBE0): 3.72 eV, indirect, from the zone-boundary point k = (0.5, 0, 0.5) to the zone-boundary point k = (0.5, 0.5, 0). The least direct gap is 3.77 eV, at the zone-boundary point k = (0.5, 0, 0.5). On this structure r²SCAN's gap is 2.09 eV, and its least direct gap is 2.11 eV. Here k is in the reciprocal axes of the conventional cell."], "on_the_method": {"caveats": ["Its layers, chains or molecules are all but unbound in this functional, so its volume probably depends on where the relaxation stopped."]}}, "run_times": {"this_calculation": ["r²SCAN single point, 21 runs (16 atoms): from 8 s (30 k-points, light settings) to 25 s (36 k-points, spin-polarised, light settings) on 4 vCPUs (AMD EPYC), summing to 5.7 min.", "r²SCAN single point, 35 runs (spin-polarised): from 6 s (32 atoms, 15 k-points, light settings) to 27 s (32 atoms, 12 k-points, light settings) on 16 vCPUs, summing to 7.6 min.", "r²SCAN relaxation, 21 runs: from 8 s (16 atoms, 80 k-points, 2 steps) to 3.1 min (32 atoms, 40 k-points, spin-polarised, 2 steps) on 16 vCPUs, summing to 14 min.", "r²SCAN single point (16 atoms, 24 k-points, spin-polarised, light settings): 51 s on 4 vCPUs (AMD EPYC).", "PBE0 single point, 2 runs (16 atoms, 18 k-points, spin-polarised): 35 to 81 s each on 16 vCPUs.", "PBEsol+U single point, 6 runs (16 atoms, 8 k-points, spin-polarised): 7 to 17 s each on 4 vCPUs (AMD EPYC), summing to 76 s.", "PBE0 single point, 2 runs (16 atoms, 18 k-points, spin-polarised): 2.1 to 4.8 min each on 16 vCPUs.", "PBEsol+U single point (16 atoms, 8 k-points, spin-polarised): 7 s on 4 vCPUs (AMD EPYC).", "PBEsol+U search for the lowest filling of the orbitals (16 atoms, 8 k-points, spin-polarised, light settings): 2.1 min on 4 vCPUs (AMD EPYC).", "PBE0 relaxation, 4 runs (16 atoms, spin-polarised): from 62 s (12 k-points, 2 steps) to 6.3 min (18 k-points, 11 steps) on 16 vCPUs, summing to 16 min.", "r²SCAN single point with band energies, 3 runs (16 atoms, 90 k-points, spin-polarised): from 22 s (bands at 10 k-points) to 75 s (bands at 50 k-points) on 16 vCPUs (AMD EPYC), summing to 2.4 min.", "PBE0 single point with band energies (16 atoms, 18 k-points, bands at 3 k-points, spin-polarised): 38 s on 32 vCPUs (AMD EPYC).", "Together these used 14 vCPU-hours."]}}